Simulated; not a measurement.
{"formula": "Ag2In2Te3Se", "space_group": "C2", "property": "band gap", "method": {"name": "HSE06, without phonons or spin–orbit coupling, but for the values that name the coupling", "program": "dft", "known_error": "In our tests on 80 compounds of Cu or Ag, HSE06 missed the measured gap by 0.35 eV on average, and was usually too narrow."}, "notes": ["The change that spin–orbit coupling makes to the gap is from HSE06 made self-consistent with it.", "The remaining notes are on the crystal's structure and ground state.", "The ground state's two gaps alone don't show whether spin–orbit coupling has inverted the bands."], "values": {"band_gap_eV": 0.95, "gap_type": "direct", "valence_top_at": "Γ", "conduction_bottom_at": "Γ", "least_direct_gap_eV": 0.95, "band_gap_with_spin_orbit_eV": 0.76, "least_direct_gap_with_spin_orbit_eV": 0.76}, "structure": {"cell": {"a": 13.973, "b": 6.412, "c": 6.362, "beta": 116.46}, "sites": [["Ag", "4c", 0.1181, 0, 0.8545], ["In", "4c", 0.1224, 0.4795, 0.381], ["Te", "2a", 0, 0.7389, 0], ["Te", "4c", 0.2502, 0.7359, 0.7578], ["Se", "2b", 0, 0.2462, 0.5]], "relaxed_in": "r²SCAN+rVV10", "starting_structure": "a calculated one from the Open Quantum Materials Database"}, "ground_state": {"method": "r²SCAN+rVV10", "program": "dft", "energy_above_hull_meV_per_atom": 6, "band_gap_eV": 0.49, "band_gap_with_spin_orbit_eV": 0.35, "magnetic_order": "none"}, "run_times": {"this_property": ["HSE06 single point with band energies, 3 runs (8 atoms, bands at 1 k-point): from 18 s (24 k-points) to 43 s (60 k-points) on 16 vCPUs (AMD EPYC), summing to 81 s.", "HSE06 single point, 3 runs (8 atoms): from 37 s (24 k-points) to 1.9 min (60 k-points) on 16 vCPUs (AMD EPYC), summing to 3.7 min.", "HSE06+SOC single point (8 atoms, 42 k-points): 84 s on 16 vCPUs (AMD EPYC).", "Together these used 1.7 vCPU-hours."]}}